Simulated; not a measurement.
{"formula": "Ba2YFeO5", "space_group": "P2_1/c", "property": "phonon spectrum", "method": {"name": "harmonic phonons by finite displacements in r²SCAN+U", "program": "The DFT code for the forces and phonopy 4.13 for the interpolation, with our own scripts for the force constants and sums", "known_error": "In our tests of r²SCAN on magnetic insulators, mostly with a U, the highest optical frequency at Γ, without any longitudinal shift, was typically 1% from the measured one and at worst 35% (17 crystals), and the entropy, which lacks the spins' part, up to 22% too low (4)."}, "notes": ["The force constants are from frozen waves at 8 distinct wavevectors, on a superlattice that is at least 12 Å across.", "Its magnetic state has less symmetry than its space group, as has any distortion that comes with it, which can split modes, and where it makes two kinds of one named point, the softer is listed.", "The LO–TO splitting is from Born charges and ε∞ found by perturbation theory with PBEsol+U, on the crystal as relaxed in PBEsol+U, with a U of 3.5 eV on Fe, so the longitudinal modes and the highest frequency are less sure than the rest.", "The sums over the modes are given whether or not the crystal survives to each temperature, and leave out anharmonicity, thermal expansion and the spins' part.", "An instability between the calculated wavevectors could be missed, as could a weak one to a uniform strain.", "The Debye temperature is that of a Debye spectrum with the same mean frequency, and can lie far from the usual one, which rests on the sound waves.", "The dispersion's lines are in the reciprocal axes of the conventional cell, and run from Γ up to the wave that doubles the primitive cell. A point with * is interpolated, which is least sure for the lowest branches, and can make a real mode imaginary. At ζ = 0 the longitudinal modes have their shift for that direction. The moments make some equivalent directions unlike. Each line is only one of those, and its indices don't say which. Only the lowest and the highest modes are listed, and … stands for the rest.", "Wavevectors q are in the reciprocal axes of the conventional cell.", "The remaining notes are on the crystal's structure and ground state.", "In our tests on oxides, the gap in r²SCAN with a U missed measured ones by 0.5 eV on average, and was about as often too wide as too narrow.", "r²SCAN+U can choose the wrong magnetic order, or give one to a crystal that really has none."], "structure": {"cell": {"a": 7.837, "b": 6.085, "c": 14.631, "beta": 120.41}, "sites": [["Ba", "4e", 0.1127, 0.241, 0.1184], ["Ba", "4e", 0.366, 0.738, 0.3479], ["Y", "4e", 0.138, 0.2516, 0.87], ["Fe", "4e", 0.3411, 0.7353, 0.0837], ["O", "4e", 0.0289, 0.5507, 0.7751], ["O", "4e", 0.1588, 0.735, 0.6314], ["O", "4e", 0.2555, 0.5492, 0.4761], ["O", "4e", 0.2899, 0.046, 0.5212], ["O", "4e", 0.3858, 0.2343, 0.8226]], "relaxed_in": "r²SCAN+U (U = 2.5 eV on Fe)", "starting_structure": "a calculated one from the Materials Project"}, "values": {"has_imaginary_modes": false, "highest_frequency_cm-1": 710, "optical_frequencies_at_gamma_cm-1": [45, 55, 55, 59, 60, 63, 66, 66, 70, 76, 77, 81, 81, 84, 86, 87, 96, 101, 105, 105, 114, 123, 127, 131, 131, 135, 137, 137, 143, 144, 145, 145, 150, 153, 166, 166, 167, 169, 172, 175, 175, 176, 179, 193, 197, 203, 206, 207, 216, 216, 218, 225, 229, 231, 235, 242, 246, 249, 251, 253, 257, 260, 262, 274, 274, 278, 286, 290, 293, 295, 299, 301, 304, 305, 310, 313, 313, 318, 324, 325, 359, 377, 378, 384, 388, 488, 490, 512, 563, 565, 570, 570, 571, 572, 579, 582, 588, 593, 628, 651, 665, 693, 695, 697, 702], "frequencies_at_zone_boundary_cm-1": {"q = (0, 0, 1/2)": [33, 33, 36, 36, 57, 57, 59, 59, 64, 64, 66, 66, 76, 76, 80, 80, 81, 81, 95, 95, 97, 97, 113, 113, 116, 116, 132, 132, 135, 135, 142, 142, 146, 146, 152, 152, 162, 162, 167, 167, 172, 172, 177, 177, 180, 180, 197, 197, 201, 201, 213, 213, 220, 220, 225, 225, 233, 233, 244, 244, 252, 252, 253, 253, 267, 267, 275, 275, 282, 282, 297, 297, 299, 299, 304, 304, 313, 313, 316, 316, 320, 320, 368, 368, 374, 374, 385, 385, 489, 489, 563, 563, 568, 568, 572, 572, 581, 581, 584, 584, 628, 628, 659, 659, 695, 695, 704, 704], "q = (1/2, 0, 0)": [39, 45, 46, 53, 57, 60, 63, 64, 66, 68, 72, 76, 77, 78, 78, 83, 87, 92, 93, 94, 102, 104, 104, 108, 116, 118, 132, 132, 134, 137, 137, 142, 150, 154, 154, 155, 161, 163, 164, 166, 169, 176, 178, 182, 183, 185, 187, 196, 198, 208, 210, 219, 225, 226, 230, 230, 234, 238, 247, 249, 253, 255, 261, 262, 264, 270, 274, 275, 276, 280, 284, 286, 288, 294, 303, 304, 309, 313, 317, 320, 330, 333, 350, 351, 362, 380, 406, 413, 489, 489, 522, 540, 561, 564, 569, 569, 572, 572, 584, 585, 643, 660, 665, 670, 688, 695, 702, 710], "q = (1/2, 0, 1/2)": [45, 45, 53, 53, 59, 59, 63, 63, 66, 66, 75, 75, 81, 81, 83, 83, 85, 85, 90, 90, 98, 98, 104, 104, 115, 115, 130, 130, 137, 137, 144, 144, 148, 148, 156, 156, 164, 164, 168, 168, 176, 176, 179, 179, 185, 185, 190, 190, 201, 201, 214, 214, 223, 223, 230, 230, 241, 241, 245, 245, 255, 255, 262, 262, 270, 270, 274, 274, 283, 283, 286, 286, 294, 294, 301, 301, 303, 303, 320, 320, 331, 331, 348, 348, 378, 378, 407, 407, 489, 489, 527, 527, 562, 562, 569, 569, 572, 572, 585, 585, 653, 653, 667, 667, 691, 691, 706, 706], "q = (0, 1/2, 0)": [50, 50, 52, 52, 60, 60, 67, 67, 70, 70, 77, 77, 81, 81, 82, 82, 93, 93, 99, 99, 102, 102, 107, 107, 123, 123, 132, 132, 135, 135, 145, 145, 149, 149, 164, 164, 167, 167, 180, 180, 183, 183, 188, 188, 191, 191, 201, 201, 204, 204, 208, 208, 215, 215, 226, 226, 228, 228, 240, 240, 250, 250, 252, 252, 260, 260, 266, 266, 280, 280, 287, 287, 297, 297, 304, 304, 306, 306, 317, 317, 346, 346, 367, 367, 378, 378, 389, 389, 505, 505, 514, 514, 561, 561, 573, 573, 584, 584, 591, 591, 662, 662, 674, 674, 683, 683, 686, 686], "q = (1/2, 1/2, 0)": [52, 52, 61, 61, 66, 66, 72, 72, 74, 74, 75, 75, 79, 79, 85, 85, 87, 87, 95, 95, 99, 99, 104, 104, 132, 132, 133, 133, 145, 145, 151, 151, 163, 163, 168, 168, 174, 174, 179, 179, 183, 183, 187, 187, 190, 190, 195, 195, 206, 206, 212, 212, 221, 221, 225, 225, 233, 233, 239, 239, 247, 247, 257, 257, 272, 272, 275, 275, 277, 277, 287, 287, 293, 293, 294, 294, 302, 302, 310, 311, 350, 350, 367, 367, 378, 378, 386, 386, 507, 507, 510, 510, 559, 559, 562, 562, 587, 587, 588, 588, 671, 671, 676, 676, 686, 686, 689, 689], "q = (0, 1/2, 1/2)": [52, 52, 52, 52, 64, 64, 71, 71, 72, 72, 74, 74, 75, 75, 86, 86, 87, 87, 100, 100, 106, 106, 108, 108, 126, 126, 127, 127, 135, 135, 141, 141, 149, 149, 161, 161, 174, 175, 176, 176, 185, 185, 188, 188, 190, 190, 200, 200, 205, 205, 210, 210, 215, 215, 223, 223, 235, 235, 240, 240, 248, 248, 251, 251, 261, 261, 264, 264, 282, 282, 288, 288, 295, 295, 298, 298, 308, 308, 316, 316, 355, 355, 359, 359, 379, 379, 389, 389, 509, 509, 509, 509, 564, 564, 571, 571, 586, 586, 588, 588, 667, 667, 670, 670, 683, 683, 686, 686], "q = (1/2, 1/2, 1/2)": [55, 55, 57, 57, 69, 69, 70, 70, 74, 74, 75, 75, 83, 83, 84, 84, 90, 90, 92, 92, 100, 100, 101, 101, 136, 136, 136, 136, 143, 143, 148, 148, 158, 158, 166, 166, 176, 176, 177, 177, 181, 181, 186, 186, 194, 194, 196, 196, 210, 210, 211, 211, 223, 223, 223, 223, 235, 235, 236, 236, 248, 248, 256, 256, 273, 273, 274, 274, 277, 277, 289, 289, 292, 292, 293, 293, 302, 302, 310, 310, 357, 357, 363, 363, 380, 380, 383, 383, 508, 508, 508, 508, 560, 560, 562, 562, 588, 588, 588, 588, 673, 673, 674, 674, 686, 686, 689, 689]}, "dispersion_cm-1": {"(ζ, 0, 0)": {"ζ = 0": [0, 0, 0, 45, 55, 55, 60, 60, 63, 66, 66, 70, 77, 77, 81, 82, 84, "…", 659, 670, 695, 695, 697, 702], "ζ = 1/4*": [21, 32, 49, 53, 56, 58, 63, 63, 66, 66, 69, 74, 75, 77, 78, "…", 670, 690, 694, 699, 708], "ζ = 1/2": [39, 45, 46, 53, 57, 60, 63, 64, 66, 68, 72, 76, 77, 78, 78, "…", 670, 688, 695, 702, 710]}, "(0, ζ, 0)": {"ζ = 0": [0, 0, 0, 45, 55, 55, 59, 60, 63, 66, 66, 71, 77, 77, 81, 81, 85, "…", 665, 693, 695, 697, 702], "ζ = 1/4*": [34, 39, 51, 55, 56, 60, 62, 64, 65, 70, 71, 73, 75, 77, 80, "…", 671, 687, 689, 693, 698], "ζ = 1/2": [50, 50, 52, 52, 60, 60, 67, 67, 70, 70, 77, 77, 81, 81, 82, 82, 93, 93, 99, 99, 102, 102, 107, 107, 123, 123, 132, 132, 135, 135, "…", 662, 662, 674, 674, 683, 683, 686, 686]}, "(0, 0, ζ)": {"ζ = 0": [0, 0, 0, 45, 55, 55, 60, 60, 63, 66, 66, 70, 77, 77, 81, 81, 84, "…", 665, 695, 697, 701, 702], "ζ = 1/4*": [17, 20, 32, 48, 48, 51, 61, 62, 64, 65, 69, 69, 74, 76, 77, "…", 663, 694, 696, 702, 703], "ζ = 1/2": [33, 33, 36, 36, 57, 57, 59, 59, 64, 64, 66, 66, 76, 76, 80, 80, 81, 81, 95, 95, 97, 97, 113, 113, 116, 116, 132, 132, 135, 135, "…", 584, 584, 628, 628, 659, 659, 695, 695, 704, 704]}}, "density_of_states": {"bin_width_cm-1": 40, "percent_of_modes": [1, 12, 10, 10, 12, 9, 10, 10, 3, 4, 0, 0, 3, 1, 7, 0, 4, 4]}, "mean_frequency_cm-1": 269, "mean_frequency_by_element_cm-1": {"Ba": 97, "Y": 195, "Fe": 282, "O": 350}, "debye_temperature_of_the_mean_frequency_K": 516, "widest_gap_cm-1": 75, "branch_groups": [{"branches": 88, "range_cm-1": [0, 413], "kinetic_energy_percent": {"O": 48, "Ba": 27, "Y": 13, "Fe": 11}}, {"branches": 12, "range_cm-1": [488, 597], "kinetic_energy_percent": {"O": 85, "Fe": 14}}, {"branches": 8, "range_cm-1": [607, 710], "kinetic_energy_percent": {"O": 93}}], "zero_point_energy_meV_per_atom": 50.0, "vibrational_free_energy_meV_per_atom": {"50 K": 50, "100 K": 47, "200 K": 32, "298 K": 9, "600 K": -102, "1000 K": -306}, "vibrational_entropy_J_per_K_mol_atoms": {"50 K": 2.8, "100 K": 8.5, "200 K": 18.9, "298 K": 26.8, "600 K": 42.6, "1000 K": 54.9}, "isochoric_heat_capacity_J_per_K_mol_atoms": {"50 K": 5.3, "100 K": 11.6, "200 K": 18.2, "298 K": 21.0, "600 K": 23.8, "1000 K": 24.5}, "isochoric_specific_heat_at_298_K_J_per_g_K": 0.379, "mean_on_site_force_constant_N_per_m": {"Ba": 98, "Y": 238, "Fe": 347, "O": 147}, "rms_displacement_along_one_axis_at_298_K_Å": {"Ba": 0.097, "Y": 0.073, "Fe": 0.072, "O": 0.108}, "rms_displacement_along_one_axis_at_0_K_Å": {"Ba": 0.039, "Y": 0.035, "Fe": 0.039, "O": 0.065}, "rms_displacement_by_axis_at_298_K_Å": {"Ba": {"a": 0.089, "b": 0.106, "c": 0.099}, "Y": {"a": 0.083, "b": 0.066, "c": 0.075}, "Fe": {"a": 0.071, "b": 0.071, "c": 0.077}, "O": {"a": 0.104, "b": 0.113, "c": 0.108}}}, "ground_state": {"method": "r²SCAN+U", "program": "dft", "energy_above_hull_meV_per_atom": 0, "magnetic_order": "antiferromagnetic"}, "notes_on_the_results": {"notes": ["The optical frequencies at Γ are without the shift of the longitudinal modes, which takes none above the highest.", "The zone's boundary is listed only where a wave doubles the cell. The softest mode there has 62% of its kinetic energy on Ba, 15% on O, 14% on Y and 10% on Fe, and moves the atoms mostly along a.", "The forces are those of its calculated antiferromagnetic order at 0 K."]}, "run_times": {"this_property": ["r²SCAN+U single point, 487 runs (spin-polarised): from 50 s (72 atoms, 16 k-points) to 4.4 min (144 atoms, 8 k-points) on 16 vCPUs (AMD EPYC), summing to 21 h.", "PBEsol+U single point, 2 runs (72 atoms, spin-polarised): 32 s (8 k-points) and 64 s (36 k-points) on 16 vCPUs (AMD EPYC).", "PBEsol+U relaxation (72 atoms, 8 k-points, spin-polarised, 6 steps): 74 s on 16 vCPUs (AMD EPYC).", "PBEsol+U single point with band energies, 2 runs (72 atoms, 36 k-points, spin-polarised): 1.8 min (bands at 25 k-points) and 4.7 min (bands at 80 k-points) on 16 vCPUs (AMD EPYC).", "PBEsol+U DFPT permittivity and Born charges with their ground state (72 atoms, 18 k-points, further k-points of its own for the field's response, spin-polarised): 4.4 min on 16 vCPUs (AMD EPYC).", "phonopy, phonon spectrum and thermal properties from given force constants (36 atoms): 13 s on 4 vCPUs (AMD EPYC).", "phonopy, phonon density of states from given force constants (36 atoms): 5 s on 4 vCPUs (AMD EPYC).", "phonopy, phonon dispersion from given force constants (36 atoms): 1 s on 4 vCPUs (AMD EPYC).", "Together these used 333 vCPU-hours."]}}